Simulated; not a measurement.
{"formula": "Er2Mn2O7", "space_group": "Fd-3m", "property": "electric field gradients and quadrupole couplings", "method": {"name": "r²SCAN+U (U = 1.7 eV on Mn)", "program": "our DFT code", "known_error": "In our tests on 74 crystals, none a known magnet or with a U, 83 quadrupole couplings lay typically 10% from the measured ones, but small ones can be far off, and in four salts with nearly degenerate d orbitals Fe's Mössbauer splittings were mostly 1.6 to 3 times too large."}, "notes": ["The gradients are for atoms at rest. Vzz is the tensor's principal value of largest size. A coupling is the size of eQVzz/h, for the isotope's tabulated quadrupole moment Q (Stone, IAEA, INDC(NDS)-0833, 2021). A site's number counts its element's sites in the structure's order.", "The gradients are those of the magnetic state, whose order, uneven filling of the orbitals or slight distortion can give a site a gradient or an asymmetry that the structure's symmetry forbids. Where it makes a site's atoms differ, the largest is given. An NQR line leaves out the hyperfine field of that order, which would split it.", "Any hyperfine field from the 4f moments of Er is left out.", "The remaining notes are on the crystal's structure and ground state.", "Er is calculated as trivalent, with its 4f electrons held in the core, so their moment and levels are left out. Its PAW file is pslibrary's, regenerated with an added f projector that was set by agreement with VASP.", "In our tests on oxides, the gap in r²SCAN with a U missed measured ones by 0.5 eV on average, and was about as often too wide as too narrow.", "r²SCAN+U can choose the wrong magnetic order, or give one to a crystal that really has none."], "caution": "Some of these results are doubtful; see the notes after them.", "structure": {"origin_choice": 2, "cell": {"a": 9.847}, "sites": [["Er", "16c", 0, 0, 0], ["Mn", "16d", 0.5, 0.5, 0.5], ["O", "8a", 0.125, 0.125, 0.125], ["O", "48f", 0.4202, 0.125, 0.125]], "relaxed_in": "r²SCAN+U (U = 1.7 eV on Mn)", "starting_structure": "a measured one from the Crystallography Open Database"}, "values": {"sites": {"Er": {"Vzz_1e21_V_per_m2": null}, "Mn": {"Vzz_1e21_V_per_m2": 2.76, "asymmetry": 0.0, "Vzz_axis": "along ⟨111⟩", "isotope": "55Mn", "quadrupole_coupling_size_MHz": 22.0, "highest_NQR_line_MHz": 6.6}, "O1": {"Vzz_1e21_V_per_m2": 0.0}, "O2": {"Vzz_1e21_V_per_m2": 7.13, "asymmetry": 0.91, "isotope": "17O", "quadrupole_coupling_size_MHz": 4.41, "highest_NQR_line_MHz": 1.19}}}, "ground_state": {"method": "r²SCAN+U", "program": "our DFT code", "energy_above_hull_meV_per_atom": 0, "magnetic_order_without_4f_moments": "ferromagnetic"}, "notes_on_the_results": {"notes": ["In 10²¹ V/m², Vzz comes out as −29.5 (asymmetry 0.00) at Er. That isn't given as a value, since the 4f electrons are frozen as a round shell, which leaves out their own gradient.", "Among the atoms of Mn, Vzz lies along 4 different directions.", "By Löwdin's projections, Mn's d orbitals hold 4.93 electrons, and dxy + dx²−y² − (dxz + dyz)/2 − dz² is −0.01, with z along the axis of Vzz. These counts move charge from anions to cations, so they compare only between sites with like neighbours, and to about 0.03 electron. A positive imbalance makes Vzz more positive, but uneven p orbitals, which aren't counted, often outweigh it.", "Where the asymmetry is near 1, Vzz's sign and axis say little."]}, "run_times": {"this_property": ["Our DFT code, r²SCAN+U single point with electric field gradients (22 atoms, 6×6×6 k-mesh, spin-polarised): 37 s on 4 vCPUs (AMD EPYC).", "Our DFT code, r²SCAN+U single point (22 atoms, 6×6×6 k-mesh, spin-polarised): 42 s on 4 vCPUs (AMD EPYC).", "Together these used 5.3 vCPU-minutes."]}}